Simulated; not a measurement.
{"formula": "LuH2", "space_group": "Fm-3m", "property": "electron–phonon coupling and superconductivity", "method": {"name": "Harmonic phonons and their coupling to the electrons by linear response in r²SCAN, without spin–orbit coupling, and then the isotropic Eliashberg equations, with an assumed μ* of 0.13, the conventional value (arXiv:cond-mat/9604124), which we take at the phonons' root mean square energy", "program": "dft", "known_error": "In our tests on 39 superconductors it gave 0.3 to 5.5 times the measured transition temperature, and typically 1.3 times, on 20 its λ was typically 1.5 times the value inferred from experiment, and a few metals that hardly superconduct, or don't, got transitions of up to 12 K."}, "notes": ["The mesh of phonons stands for a supercell 14 Å wide. The electrons' smearing of 0.4 eV, with which the phonons were calculated, can hide a weak charge-density wave. For the sums over the Fermi surface, the phonons and their coupling were interpolated onto a much denser mesh.", "A transition temperature of zero means that none was found down to 0.1 K."], "values": {"electron_phonon_coupling_lambda": 0.32, "lambda_by_the_element_that_moves": {"Lu": 0.24, "H": 0.08}, "three_lowest_branches_share_of_lambda_percent": 75, "most_strongly_coupled_share_of_the_zone_that_gives_half_of_lambda_percent": 35, "superconducting_temperature_K": 0.0, "superconducting_temperature_at_other_mu_star_K": {"0.10": 0.2, "0.16": 0}, "superconducting_temperature_anisotropic_K": 0.0, "sommerfeld_coefficient_with_phonon_enhancement_mJ_per_K2_per_mol_of_formula_units": 1.7, "states_of_both_spins_at_fermi_level_per_eV_per_atom": 0.18, "plasma_energy_eV": 5.3, "root_mean_square_fermi_speed_1e6_m_per_s": 0.78, "coupling_weighted_logarithmic_mean_phonon_energy_meV": 25, "coupling_weighted_root_mean_square_phonon_energy_meV": 70, "lambda_times_mean_square_phonon_energy_meV2": 1600, "phonon_energy_below_which_half_of_lambda_lies_meV": 15, "highest_phonon_energy_meV": 150}, "measured": ["The measured resistivity is about 9.3 μΩ cm, at room temperature, by the four-probe method, on a single large grain (Wang et al., arXiv:2304.00558, 2023).", "The measured Sommerfeld coefficient is 2.1 mJ/K² per mole of formula units, with about 5% of lutetium metal in the powder, below 7 K, from the heat capacity, on cold-pressed powders (Wang et al., arXiv:2304.00558, 2023).", "A measured resistivity includes scattering by defects, and in a magnet by spins.", "A measured coefficient includes the enhancement of the electrons' mass by phonons and by spin fluctuations.", "Measured: Sommerfeld coefficient 0.7 mJ/(K² mol of atoms) (with about 5% of lutetium metal in the powder, below 7 K, from the heat capacity, on cold-pressed powders)."], "structure": {"cell": {"a": 4.993}, "sites": [["Lu", "4a", 0, 0, 0], ["H", "8c", 0.25, 0.25, 0.25]], "relaxed_in": "r²SCAN", "starting_structure": "a measured one from the Crystallography Open Database"}, "ground_state": {"method": "r²SCAN", "program": "dft", "energy_above_hull_meV_per_atom": 0, "magnetic_order": "none"}, "notes_on_the_results": {"notes": ["With an eighth of the points on the mesh for the Fermi surface, λ comes out within 1%. The full mesh's density of states is within 3% of the converged one. The phonons' own mesh wasn't refined."]}, "run_times": {"this_property": ["r²SCAN single point (3 atoms, 7×7×7 k-mesh): 5 s on 4 vCPUs (Intel Xeon).", "r²SCAN relaxation, 2 runs (3 atoms, 2 steps): 14 s (11×11×11 k-mesh) and 17 s (19×19×19 k-mesh) on 4 vCPUs (Intel Xeon).", "r²SCAN DFPT electron–phonon coupling with its ground state, Boltzmann resistivity and Eliashberg equations (3 atoms, 12×12×12 k-mesh, 4×4×4 q-mesh, 34×34×34 fine k- and q-mesh): 3.3 min on 16 vCPUs (Intel Xeon).", "Together these used 56 vCPU-minutes."]}}